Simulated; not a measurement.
{"material": "amorphous Hf₅₂Si₄₈ oxynitride with 47% N", "family": "amorphous high-κ oxides", "design": {"base": "Hf", "second": "Si", "second_percent": 48, "third": null, "third_percent": 0, "fourth": null, "fourth_percent": 0, "nitrogen": 47}, "nominal_atomic_percent": {"Hf": 19.85, "N": 29.06, "O": 32.77, "Si": 18.32}, "method": "One cell of this glass, which learned potentials quenched from the melt and DFT then relaxed. One cell's values scatter about the glass's. Springs kept the hot anions from pairing. So fast a quench leaves more disorder than a real glass has, and the composition may really crystallise or unmix. VASP then calculated the cells in r²SCAN+rVV10 at one k-point, without spin. A cell counts as relaxed if no force is over 0.15 eV/Å. A learned potential proposes how the ions follow a strain or a field, and directions in which it slides are pinned. That can leave one cell's modulus a fifth too high. The moduli are Voigt's averages, an upper bound. Neighbours are counted within 1.32 times the cation's usual distance to its three nearest anions, and their means are over the cations. The mean bond length averages each kind of bond's median. The formation energy is from the elements' crystals and molecules, whose runs had their own cutoff and k-meshes, with no correction. The electrons' responses are plain r²SCAN's. The spectrum is of independent electrons on a finer mesh, with the empty bands raised by HSE06's shift. Tauc's line is fitted where α is 30,000 to 200,000 per cm, and no gap is given where it ends well below the cells' lowest transitions. The index is at 633 nm, from ε∞ in a finite field, with that spectrum's dispersion.", "check_against_measurements": {"summary": "Against measurements on dense films and bulk glasses of oxides and oxynitrides, this method's mean error, and its root-mean-square error in a change, were: density 1% low and 5% (45 cases); Young's modulus 18% low and 21% (29 cases); index 1% high and 3% (34 cases); dielectric constant κ 3% low and 37% (76 cases); Tauc gap 13% low and 23% (31 cases, and 1 with no value). Over amorphous materials of all sorts, they were 1% high and 2% for 50 bond lengths, and 1% high and 13% for 53 coordination numbers. No formation energy or thermal conductivity was compared.", "properties": {"density": {"bar": "met", "least_change_taken_as_resolved": "12%"}, "Young's modulus": {"bar": "missed, with an error in a change of 21% (23% among films), against a bar of 11% and 64% for predicting no change", "least_change_taken_as_resolved": "26%"}, "refractive index": {"bar": "missed, with an error in a change of 4.1% among films, against a bar of 3.5% and 19% for predicting no change", "least_change_taken_as_resolved": "7%"}, "dielectric constant κ": {"bar": "missed, with an error in a change of 37% (45% among films), against a bar of 15% and 90% for predicting no change", "least_change_taken_as_resolved": "57%"}, "Tauc gap": {"bar": "missed, with an error in a change of 23%, against a bar of 9% and 39% for predicting no change", "least_change_taken_as_resolved": "26%"}, "mean bond length": {"bar": "missed, with an error in a change of 2.7% among films, against a bar of 2% and 22% for predicting no change", "least_change_taken_as_resolved": "4%"}, "mean coordination number": {"bar": "missed, with an error in a change of 13% (15% among films), against a bar of 10% and 69% for predicting no change", "least_change_taken_as_resolved": "17%"}}}, "atoms_in_the_cell": {"Hf": 20, "N": 28, "O": 32, "Si": 17}, "density_g_per_cm3": 6.883, "youngs_modulus_gpa": 148.335, "mean_coordination": 4.946, "mean_bond_length_angstrom": 1.961, "formation_energy_ev_per_atom": -2.381, "static_dielectric_constant": 14.34, "refractive_index": 2.144, "tauc_gap_ev": 3.418, "bulk_modulus_gpa": 83.123, "shear_modulus_gpa": 61.674, "electronic_dielectric_constant": 4.399, "hse06_gap_between_levels_at_gamma_ev": 3.571, "failures": [], "structure_from_the_learned_potential": {"cubic_cell_side_angstrom": 10.635, "positions_angstrom": {"Hf": [[8.893, 0.866, 6.067], [3.354, 2.992, 7.62], [8.691, 3.936, 8.594], [0.72, 3.994, 5.903], [3.611, 2.512, 4.522], [2.04, 3.841, 2.216], [3.897, 0.355, 1.812], [1.536, 4.432, 9.402], [4.363, 3.579, 0.127], [6.247, 2.152, 7.282], [2.982, 7.232, 2.55], [4.082, 7.834, 7.944], [8.439, 8.777, 1.049], [6.904, 0.852, 3.655], [4.624, 8.686, 4.649], [7.815, 8.434, 4.653], [4.864, 5.538, 4.394], [10.409, 2.319, 3.344], [0.321, 6.03, 0.984], [8.016, 3.861, 5.386]], "N": [[0.66, 6.098, 5.616], [0.248, 0.942, 8.999], [9.584, 4.729, 6.942], [8.178, 2.593, 2.68], [9.591, 7.386, 0.081], [2.511, 4.773, 0.466], [5.055, 3.533, 8.717], [10.368, 4.181, 1.993], [4.357, 1.606, 6.435], [6.909, 4.156, 7.018], [3.709, 8.354, 9.938], [7.124, 1.934, 5.412], [4.468, 9.338, 6.564], [8.507, 1.871, 7.94], [1.6, 3.056, 4.164], [2.099, 10.519, 0.43], [10.27, 4.174, 9.977], [4.843, 6.516, 2.518], [2.638, 2.514, 9.543], [8.757, 2.113, 10.608], [6.404, 7.924, 0.704], [3.293, 6.962, 4.657], [9.729, 2.686, 5.24], [0.573, 1.961, 1.273], [6.176, 2.906, 1.191], [0.782, 0.305, 3.259], [0.176, 0.014, 6.132], [2.487, 0.245, 8.035]], "O": [[7.704, 9.776, 6.836], [6.068, 8.788, 8.906], [9.912, 7.379, 7.836], [0.942, 8.84, 9.356], [1.382, 2.3, 6.919], [4.083, 4.063, 5.733], [2.675, 0.186, 5.226], [10.01, 10.081, 1.046], [4.844, 1.185, 3.477], [8.495, 8.085, 2.868], [8.544, 10.437, 4.358], [1.519, 5.875, 2.698], [3.543, 9.248, 2.876], [5.067, 10.336, 0.419], [3.344, 2.255, 1.534], [6.041, 7.267, 4.973], [7.311, 5.163, 9.289], [2.123, 4.591, 7.481], [6.647, 4.414, 3.902], [5.151, 5.421, 0.129], [1.03, 6.382, 9.59], [8.343, 10.192, 9.422], [7.365, 0.305, 1.632], [6.225, 9.595, 3.919], [1.277, 8.602, 4.76], [3.914, 4.081, 3.225], [6.115, 0.614, 8.51], [1.659, 7.889, 1.083], [7.26, 5.408, 1.678], [5.149, 6.189, 7.828], [2.338, 7.571, 7.101], [8.68, 6.907, 5.591]], "Si": [[0.651, 0.268, 1.545], [7.064, 9.97, 8.324], [3.574, 0.115, 6.693], [6.028, 4.919, 8.303], [5.953, 6.347, 1.208], [1.925, 0.966, 9.613], [1.861, 7.262, 5.573], [5.312, 8.838, 10.433], [10.55, 7.562, 9.309], [0.948, 0.779, 7.407], [9.882, 6.374, 6.531], [10.108, 3.099, 0.655], [7.56, 1.859, 1.167], [7.041, 3.927, 2.334], [2.142, 8.827, 10.462], [9.178, 1.033, 9.299], [1.153, 10.226, 4.762]]}}, "structure_relaxed_by_dft": {"cubic_cell_side_angstrom": 10.611, "positions_angstrom": {"Hf": [[8.905, 0.91, 6.04], [3.395, 3.063, 7.59], [8.661, 3.926, 8.643], [0.754, 3.998, 5.894], [3.618, 2.461, 4.51], [2.035, 3.833, 2.226], [3.893, 0.345, 1.779], [1.489, 4.416, 9.377], [4.347, 3.576, 0.125], [6.26, 2.145, 7.252], [2.958, 7.203, 2.513], [4.076, 7.825, 7.905], [8.406, 8.768, 1.111], [6.904, 0.849, 3.661], [4.6, 8.685, 4.604], [7.788, 8.392, 4.724], [4.84, 5.519, 4.408], [10.391, 2.299, 3.358], [0.294, 5.994, 0.99], [8.02, 3.97, 5.4]], "N": [[0.622, 6.104, 5.597], [0.26, 0.975, 8.96], [9.623, 4.692, 7.021], [8.135, 2.566, 2.657], [9.54, 7.379, 0.099], [2.464, 4.8, 0.468], [5.081, 3.533, 8.714], [10.332, 4.143, 2.062], [4.354, 1.621, 6.428], [6.916, 4.159, 7.03], [3.693, 8.334, 9.901], [7.12, 1.97, 5.386], [4.495, 9.324, 6.536], [8.475, 1.859, 7.917], [1.601, 3.021, 4.165], [2.098, 10.494, 0.416], [10.215, 4.209, 10.05], [4.823, 6.496, 2.523], [2.66, 2.529, 9.514], [8.731, 2.108, 10.569], [6.385, 7.924, 0.725], [3.274, 6.942, 4.632], [9.7, 2.738, 5.239], [0.585, 1.963, 1.273], [6.14, 2.892, 1.177], [0.82, 0.302, 3.233], [0.201, 0.037, 6.095], [2.489, 0.207, 8.024]], "O": [[7.717, 9.677, 6.783], [6.06, 8.719, 8.868], [9.833, 7.404, 7.798], [0.912, 8.824, 9.322], [1.441, 2.306, 6.896], [4.057, 4.056, 5.726], [2.705, 0.182, 5.199], [9.979, 10.077, 1.035], [4.836, 1.138, 3.462], [8.498, 8.066, 2.927], [8.541, 10.437, 4.36], [1.488, 5.858, 2.701], [3.543, 9.222, 2.825], [5.061, 10.335, 0.367], [3.332, 2.244, 1.528], [6.012, 7.252, 4.976], [7.312, 5.221, 9.274], [2.113, 4.617, 7.47], [6.626, 4.421, 3.898], [5.121, 5.419, 0.122], [0.965, 6.361, 9.533], [8.331, 10.148, 9.372], [7.355, 0.272, 1.612], [6.247, 9.554, 3.934], [1.278, 8.587, 4.725], [3.92, 4.039, 3.222], [6.105, 0.56, 8.423], [1.643, 7.863, 1.058], [7.236, 5.387, 1.668], [5.117, 6.166, 7.776], [2.329, 7.572, 7.076], [8.565, 6.709, 5.584]], "Si": [[0.663, 0.269, 1.524], [7.062, 9.889, 8.27], [3.598, 0.121, 6.688], [6.029, 4.932, 8.298], [5.93, 6.34, 1.213], [1.945, 0.985, 9.584], [1.843, 7.249, 5.55], [5.296, 8.812, 10.397], [10.475, 7.559, 9.288], [0.981, 0.782, 7.376], [9.832, 6.333, 6.545], [10.058, 3.086, 0.702], [7.522, 1.837, 1.151], [7.007, 3.908, 2.332], [2.122, 8.808, 10.415], [9.166, 1.015, 9.267], [1.174, 10.211, 4.736]]}}, "run_times": ["melt and quench on the learned potential PET-MAD-S 1.6 (with VASP's single points, to correct its pressure), 6 runs (97 to 102 atoms): 5,760 to 6,127 s each on 4 vCPUs (AMD EPYC).", "r²SCAN+rVV10 relaxation in VASP, 6 runs (97 to 102 atoms): 303 to 1,045 s each on 16 vCPUs (AMD EPYC, Intel Xeon).", "r²SCAN response to a field in VASP, 4 runs (97 to 102 atoms): 1,147 to 2,060 s each on 16 vCPUs (AMD EPYC, Intel Xeon).", "r²SCAN+rVV10 force constants in VASP, 4 runs (97 to 102 atoms): 508 to 687 s each on 16 vCPUs (AMD EPYC, Intel Xeon).", "r²SCAN+rVV10 elastic constants in VASP, 6 runs (97 to 102 atoms): 770 to 1,124 s each on 16 vCPUs (AMD EPYC, Intel Xeon).", "HSE06 levels in VASP, 4 runs (97 to 102 atoms): 144 to 186 s each on 16 vCPUs (AMD EPYC, Intel Xeon).", "r²SCAN optical spectrum in VASP, 4 runs (97 to 102 atoms): 379 to 738 s each on 16 vCPUs (AMD EPYC, Intel Xeon)."]}